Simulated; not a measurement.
{"formula": "RbMnTiCl6", "space_group": "C2/c", "property": "Bader charges", "method": {"name": "r²SCAN+U+rVV10 (U = 1.7 eV on Mn and 1.4 eV on Ti), with Bader's analysis of the density", "program": "our DFT code", "known_error": "In our tests on over 100 crystals, our DFT code's and VASP's mean charges of an element differed by 0.01 e in the median, and by about 0.3 e at most, in perchlorates, where our DFT code's match a calculation with all the electrons."}, "notes": ["A Bader charge is not an oxidation state: in a salt it's usually smaller, and in an alloy it also counts how the atoms share the space.", "Our own script averages the atoms' charges, and gives any maximum of the density on a bond between two like atoms of a non-metal or metalloid to those atoms.", "The remaining notes are on the crystal's structure and ground state.", "The crystal's structure is within 0.1 Å of space group P-31c.", "In our tests on five chlorides and bromides, the gap in r²SCAN with a U was up to 1.5 eV too narrow.", "r²SCAN+U+rVV10 can choose the wrong magnetic order, or give one to a crystal that really has none.", "With a U, an order of the d orbitals can distort a crystal far more than it really does."], "caution": "The crystal's structure or ground state is in some doubt; see the notes after the results.", "structure": {"cell": {"a": 6.483, "b": 11.2, "c": 14.295, "beta": 90.27}, "sites": [["Rb", "4a", 0, 0, 0], ["Mn", "4e", 0, 0.3297, 0.25], ["Ti", "4e", 0, 0.6663, 0.25], ["Cl", "8f", 0.1299, 0.4957, 0.8477], ["Cl", "8f", 0.1763, 0.1884, 0.8481], ["Cl", "8f", 0.195, 0.1838, 0.3506]], "relaxed_in": "r²SCAN+U+rVV10 (U = 1.7 eV on Mn and 1.4 eV on Ti)", "starting_structure": "a calculated one from the Alexandria database"}, "values": {"mean_charges_e": {"Rb": 0.89, "Mn": 1.46, "Ti": 1.94, "Cl": -0.72}, "mean_basin_volumes_Å3": {"Rb": 28.6, "Mn": 11.2, "Ti": 9.5, "Cl": 31.9}}, "ground_state": {"method": "r²SCAN+U+rVV10", "program": "our DFT code", "energy_above_hull_meV_per_atom": 22, "magnetic_order": "ferromagnetic", "kind_of_order_is_decided_in_this_method": false}, "notes_on_the_results": {"notes": ["The basins leave out 7% of the cell, where the density is under 0.001 electrons per bohr³.", "The remaining notes are on the crystal's structure and ground state.", "The crystal's relaxation began in space group P-31c with 18 atoms in the primitive cell, and didn't keep that symmetry.", "The magnetic order is undecided, since the lowest states are too close to rank with confidence."]}, "run_times": {"this_property": ["Our DFT code, r²SCAN+U+rVV10 single point with Bader charges (18 atoms, 96 k-points, spin-polarised): 64 s on 16 vCPUs (Intel Xeon)."]}}